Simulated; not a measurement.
{"formula": "CaBi2ZrO6", "space_group": "R3", "property": "orbital make-up of the electronic states", "method": {"name": "r²SCAN, with Löwdin's projections of the states", "program": "our DFT code", "known_error": "In our tests on 61 crystals, our DFT code and VASP agreed within 0.05 eV on a centre and 1 point on a share nine times in ten, but another choice of orbitals often changes a share by 10 to 60% of itself, and typically moves a centre by 0.1 eV, or by 0.3 for an early metal's d and 0.7 for a metal's p."}, "notes": ["Our DFT code projects the states on free atoms' orbitals, made orthogonal by Löwdin's method, and our own script averages over energy, so counts and shares are approximate.", "A shell's centre is the mean energy of the middle 80% of its filled states, over all its element's atoms, and its marks are the means around their 10% and 90% points. Its count includes its share of the bonds, so a formally empty shell has one too.", "What a shell has below the lowest energy that is counted, as in the 2s bands of N, O and F, is left out, so its count can be short.", "Energies are from the valence-band top, and states are counted down to −12 eV, or −17 for Bi 6s. A shell may have gaps between its marks, so its centre is a mean and needn't be a level. Weight in a distant band can pull a mark far out, and the centre too.", "The shares of the highest filled and the lowest empty state are means over any states that are degenerate with them. Those within 0.3 eV can differ, since a flatter band nearby can outweigh that state.", "The rest of the states lies in shells that aren't named, such as most elements' outer s, or in no orbital, as between the atoms. Most metals' empty p shells aren't projected on, so their neighbours' counts and shares take in part of that weight.", "The empty d shell of Ca is projected on for the shares, and not for the counts.", "The d shell of Ca is wide enough to take in part of the neighbours' states, so its weight in the filled states can be too high.", "These states are calculated without spin–orbit coupling, which would split Bi 6p.", "The remaining notes are on the crystal's structure and ground state.", "With spin–orbit coupling a gap in r²SCAN is usually too narrow, so it needn't be nearer the real one than the gap without."], "values": {"filled_shells": {"Bi 6s": {"electrons_per_atom": 1.8, "centre_eV": -8.15, "lower_mark_eV": -9.7, "upper_mark_eV": -0.7}, "Bi 6p": {"electrons_per_atom": 1.4, "centre_eV": -3.4, "lower_mark_eV": -4.4, "upper_mark_eV": -1.5}, "Zr 4d": {"electrons_per_atom": 1.8, "centre_eV": -3.04, "lower_mark_eV": -4.7, "upper_mark_eV": -1.4}, "O 2p": {"electrons_per_atom": 5.0, "centre_eV": -2.17, "lower_mark_eV": -4.0, "upper_mark_eV": -0.7}}, "shares_within_0.3_eV_of_the_valence_band_top_percent": {"O 2p": 79, "Bi 6s": 13, "Bi 6p": 2, "Zr 4d": 2, "Ca 3d": 1, "the rest": 3}, "shares_within_0.3_eV_of_the_conduction_band_bottom_percent": {"Bi 6p": 56, "O 2p": 15, "Zr 4d": 6, "Ca 3d": 3, "Bi 6s": 1, "the rest": 20}, "shares_of_the_highest_filled_state_percent": {"O 2p": 79, "Bi 6s": 14, "Bi 6p": 2, "Zr 4d": 1, "Ca 3d": 1, "the rest": 3}, "shares_of_the_lowest_empty_state_percent": {"Bi 6p": 55, "O 2p": 15, "Zr 4d": 4, "Ca 3d": 3, "the rest": 22}}, "structure": {"cell": {"a": 5.932, "c": 14.879}, "sites": [["Ca", "3a", 0, 0, 0], ["Bi", "3a", 0, 0, 0.2172], ["Bi", "3a", 0, 0, 0.714], ["Zr", "3a", 0, 0, 0.5042], ["O", "9b", 0.0148, 0.4199, 0.7804], ["O", "9b", 0.0271, 0.7503, 0.6087]], "relaxed_in": "r²SCAN", "starting_structure": "a calculated one from the Alexandria database"}, "ground_state": {"method": "r²SCAN", "program": "our DFT code", "energy_above_hull_meV_per_atom": 46, "magnetic_order": "none"}, "notes_on_the_results": {"notes": ["The remaining notes are on the crystal's structure and ground state.", "Without spin–orbit coupling, a wide gap in r²SCAN of an oxide of Bi is typically within about 10% of the measured edge of absorption."]}, "run_times": {"this_property": ["Our DFT code, r²SCAN single point with density of states, 2 runs (10 atoms, 5×5×5 k-mesh, 12×12×12 k-mesh for the density of states): 24 to 26 s each on 16 vCPUs (AMD EPYC).", "Of these, the runs added for the analysis of the shells (methods run: r²SCAN) used 6.4 vCPU-minutes.", "Of these, the runs added for the analysis of the band edges (methods run: r²SCAN) used 6.9 vCPU-minutes.", "A calculation may also rest on runs that weren't added for it."]}}